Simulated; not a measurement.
{"formula": "Mg2(AsO4)F", "space_group": "Cc", "property": "large polarons", "method": {"name": "r²SCAN, by Fröhlich's model and Feynman's solution of it, from the band masses, the Born charges and the vibrations at Γ", "program": "dft", "known_error": "In our tests on six simple semiconductors and halides, the electrons' coupling lay within 20% of the value that follows from measurements in five (listed by Devreese, arXiv:cond-mat/0004497) and was half of it in CuCl (whose measured phonon we took from memory), and holes, edges of d or f bands and compounds of Pb, Bi or Po weren't tested."}, "notes": ["Spin–orbit coupling is left out. Where an edge is made of the levels of As, other than s levels, it can change that carrier's mass severalfold, and the other values change with the mass.", "Masses are in electron masses, at the polar phonons' energy from each band edge, and α is the Fröhlich coupling. The model leaves out short-range forces, which can trap a carrier whatever its α.", "Here k is in the reciprocal vectors of the cell that is given.", "The remaining notes are on the crystal's structure and ground state.", "The gap in r²SCAN is typically 20 to 30% too narrow, by our tests."], "values": {"electron_frohlich_coupling": 2.27, "electron_polaron_binding_meV": 161, "electron_polaron_mass_m_e": 0.73, "hole_frohlich_coupling": 10.8, "hole_polaron_binding_meV": null, "hole_polaron_mass_m_e": null, "mean_longitudinal_polar_phonon_meV": 69}, "structure": {"cell": {"a": 12.986, "b": 6.497, "c": 9.868, "beta": 116.37}, "sites": [["Mg", "4a", 0, 0.1089, 0], ["Mg", "4a", 0.0879, 0.2513, 0.344], ["Mg", "4a", 0.2034, 0.2909, 0.8787], ["Mg", "4a", 0.3091, 0.1168, 0.2389], ["As", "4a", 0.3185, 0.3903, 0.6727], ["As", "4a", 0.4697, 0.1002, 0.058], ["O", "4a", 0.0142, 0.1993, 0.4907], ["O", "4a", 0.0681, 0.4585, 0.7333], ["O", "4a", 0.2144, 0.4453, 0.4985], ["O", "4a", 0.2738, 0.1883, 0.7412], ["O", "4a", 0.3411, 0.4188, 0.2981], ["O", "4a", 0.3425, 0.1556, 0.0604], ["O", "4a", 0.4403, 0.3374, 0.6604], ["O", "4a", 0.452, 0.0942, 0.4368], ["F", "4a", 0.1111, 0.0734, 0.9058], ["F", "4a", 0.1495, 0.1596, 0.1987]], "relaxed_in": "r²SCAN", "starting_structure": "a guess, made by putting other elements into another crystal's structure, and relaxing or resizing it with learned potentials"}, "ground_state": {"method": "r²SCAN", "program": "dft", "energy_above_hull_meV_per_atom": 0, "magnetic_order": "none"}, "notes_on_the_results": {"notes": ["ε∞ is 2.65 and ε₀ is 6.89, and 1/ε∞ − 1/ε₀, as a mean over directions, is 0.232. The longitudinal polar modes that screen most lie between 37 and 115 meV. One mean stands for them only roughly.", "Electrons, at Γ: the conductivity mass is 0.47, and α uses ⟨√m⟩² = 0.46. Summed over the polar modes, α is 2.27, and with a mean phonon of 69 meV the length √(ħ/2mω) is 11.0 Å. The polaron is bound by 161 meV, and its mass is 0.73.", "Holes, at the zone-boundary point k = (1, 0, 0): the conductivity mass is 12, and α uses ⟨√m⟩² = 10. Summed over the polar modes, α is 10.84, and with a mean phonon of 69 meV the length √(ħ/2mω) is 2.3 Å. The polaron is bound by 1050 meV, and its mass is 2500. With the band's anisotropy, the coupling adds to the polaron's mass, to first order, as α = 12.69 would in a round band. By direction and band, the masses run from about 5.9 to 28 or more, so one mass stands for them only roughly. The polaron's binding and mass count as no value, since so strongly coupled a carrier may well trap itself and hop, which a large polaron's model doesn't describe. Many carriers would lie further from the edge than the band was followed, so the conductivity mass and the polaron's mass are rough.", "Each band within 0.12 eV of an edge is calculated out to 0.4 Å⁻¹ from it, and interpolated smoothly between the calculated directions. The conductivity mass is from the carriers' mean squared speed in those bands, by Boltzmann's weights. Their kT is set to two fifths of the phonons' energy, so that a parabolic band's current would be carried at that energy.", "For the coupling and the range of masses, a band is taken as a parabola in each direction, which understates α and the polaron's mass where it flattens further out. Where it doesn't reach the phonons' energy, the parabola is fitted where it comes nearest to that, and is rough. In the coupling, a split-off band counts by its Boltzmann factor at 300 K, or is left out if it's over 0.04 eV away and flat in some direction. A polaron's mass is the conductivity mass times the factor that Feynman's whole solution gives for the ellipsoid that best fits its band."]}, "run_times": {"this_property": ["r²SCAN DFPT Γ-point phonons, permittivity and Born charges with their ground state (32 atoms, 30 k-points, further k-points of its own for the field's response): 3.6 min on 16 vCPUs (Intel Xeon).", "r²SCAN single point with band energies, 2 runs (32 atoms, 30 k-points, bands at 105 k-points): 35 to 38 s each on 16 vCPUs.", "Together these used 77 vCPU-minutes."]}}